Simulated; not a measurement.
{"formula": "BaCu2S2", "space_group": "I4_1/amd", "property": "effective masses", "method": {"name": "r²SCAN without spin–orbit coupling or phonons, as the bare bands' conductivity masses, averaged over each edge's carriers at 300 K", "program": "The DFT code and BoltzTraP2 26.3.1", "known_error": "In our tests against HSE06 with spin–orbit coupling, r²SCAN's mean masses were 8% off for the electrons of 12 semiconductors and 13% off for the holes of nine, which were mostly too light."}, "notes": ["A carrier's mass is the harmonic mean over directions.", "The distance to the next band is the least at one k-point, among the states within 0.1 eV of the edge.", "Spin–orbit coupling splits a degenerate valence top, and can make the holes' density-of-states mass lighter.", "Coordinates of k are in the reciprocal axes of the conventional cell.", "The remaining notes are on the crystal's structure and ground state.", "r²SCAN puts Cu's and Ag's filled d levels too high, so such a compound's gap is typically 0.6 to 1.1 eV too narrow, and can close."], "caution": "Some of these results are doubtful; see the notes after them.", "structure": {"origin_choice": 2, "cell": {"a": 6.396, "c": 12.222}, "sites": [["Ba", "4a", 0, 0.75, 0.125], ["Cu", "8d", 0, 0, 0.5], ["S", "8e", 0, 0.25, 0.1337]], "relaxed_in": "r²SCAN", "starting_structure": "a guess, made by putting other elements into another crystal's structure, and relaxing or resizing it with learned potentials"}, "values": {"electron_mass_mₑ": 0.38, "electron_masses_by_direction_mₑ": {"in the ab plane": 0.3, "along c": 0.77}, "electron_density_of_states_mass_mₑ": 0.45, "effective_density_of_conduction_states_at_300_K_per_cm3": 7.5e+18, "conduction_bottom_at": "Γ", "distance_to_the_next_conduction_band_eV": 0.0, "hole_mass_mₑ": 1.1, "hole_masses_by_direction_mₑ": {"in the ab plane": 0.78, "along c": 13}, "hole_density_of_states_mass_mₑ": 3.1, "effective_density_of_valence_states_at_300_K_per_cm3": 1.4e+20, "valence_top_at": "zone-boundary point k = (0, 0, 1)", "distance_to_the_next_valence_band_eV": 0.0}, "ground_state": {"method": "r²SCAN", "program": "dft", "energy_above_hull_meV_per_atom": 49, "magnetic_order": "none"}, "notes_on_the_results": {"notes": ["Two bands meet at the valence top, to within 5 meV.", "HSE06 puts the valence top at Γ, so the holes' masses may differ from these.", "The remaining notes are on the crystal's structure and ground state.", "The crystal lies 49 meV per atom above another structure of this formula, one from our own calculations in space group P2_1/c.", "Another structure of this formula, a measured one (COD 1521193) in space group Pnma, lies 39 meV per atom below the crystal."]}, "run_times": {"this_property": ["r²SCAN single point with band energies (10 atoms, 36 k-points, bands at 27 k-points): 11 s on 4 vCPUs (AMD EPYC).", "r²SCAN single point with band energies, 5 runs (10 atoms, 36 k-points): from 8 s (bands at 94 k-points) to 13 s (bands at 320 k-points) on 16 vCPUs (AMD EPYC), summing to 50 s.", "BoltzTraP2, band interpolation and Boltzmann transport (10 atoms, 6 bands, 409 irreducible k-points): 8 s on 4 vCPUs (AMD EPYC).", "Together these used 15 vCPU-minutes."]}}